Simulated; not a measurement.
{"formula": "CoSi2", "space_group": "Fm-3m", "property": "sound speeds, the Debye temperature, and rough estimates of the thermal conductivity", "method": {"name": "Christoffel's equation for sound, starting from the crystal as relaxed in r²SCAN+rVV10", "program": "dft", "run_in": "r²SCAN+rVV10", "by_quantity": ["Debye temperature, longitudinal speed of sound, transverse speed of sound: r²SCAN+rVV10, from the elastic constants"], "in_general": "The elastic constants, from strained cells in the ground state's own method, give the speeds and the Debye temperature. Cahill's model gives the conductivity of a glass, and Slack's formula a rough one for the crystal, with no scattering calculated and the anharmonicity guessed from Poisson's ratio. In our test on 51 measured crystals, with r²SCAN's elastic constants, Slack's was typically off by a factor of 2.6, either way. The ground state's own program gives the stresses. Our own scripts fit the elastic constants to them, and apply the published formulas."}, "structure": {"cell": {"a": 5.307}, "sites": [["Co", "4a", 0, 0, 0], ["Si", "8c", 0.25, 0.25, 0.25]], "relaxed_in": "r²SCAN+rVV10", "starting_structure": "a measured one from the Crystallography Open Database"}, "values": {"longitudinal_sound_speed_of_a_polycrystal_in_km/s": 7.77, "shear_sound_speed_of_a_polycrystal_in_km/s": 3.96, "Debye_mean_of_the_sound_speeds_in_km/s": 4.41, "highest_sound_speed_in_any_direction_in_km/s": 8.15, "lowest_sound_speed_in_any_direction_in_km/s": 3.26, "acoustic_impedance_of_a_polycrystal_in_MRayl": 39.7, "Debye_temperature_from_the_elastic_constants_in_K": 566, "least_lattice_thermal_conductivity_at_300_K_by_Cahill's_model_in_W/(m_K)": 1.27, "lattice_thermal_conductivity_at_300_K_by_Slack's_formula_in_W/(m_K)": null}, "notes_on_the_results": {"notes": ["Sound, from the elastic constants by the DFT code's r²SCAN+rVV10: in a polycrystal 7.77 km/s lengthwise and 3.96 in shear, from a bulk modulus of 202 GPa, a shear modulus of 80.2 GPa and a density of 5.12 g/cm³. Its acoustic impedance is 39.7 MRayl.", "The three waves' speeds in km/s are 7.32, 4.51 and 4.51 along a. Over all directions they range from 3.26 to 8.15.", "Debye temperature: 566 K, from a mean speed of 4.41 km/s, which is over the single crystal's directions and weights the slowest waves most.", "Cahill's model gives 1.27 W/(m K) at 300 K for the conductivity that its lattice would have as a glass, which is roughly the least that it could have.", "In r²SCAN+rVV10 it is a metal, whose electrons carry and scatter heat, so Slack's estimate is left out."]}, "run_times": {"this_calculation": ["r²SCAN+rVV10 relaxation in a fixed cell for the elastic constants, 2 runs (3 atoms, 20×20×20 k-mesh, 4 steps): 27 to 35 s each on 16 vCPUs (AMD EPYC)."]}}